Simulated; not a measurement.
{"formula": "Mg9Fe3Al8Si12O48", "space_group": "P1", "property": "band gap", "method": {"name": "HSE06, without phonons or spin–orbit coupling", "program": "dft", "known_error": "In our tests on 44 magnetic insulators of 3d metals, HSE06 missed the measured gap, mostly an edge of absorption, by 0.7 eV on average, and was usually too wide."}, "notes": ["The least direct gap is taken within one spin.", "Excitations within a partly filled d shell can absorb light far below this gap.", "Coordinates of k are in the reciprocal axes of the conventional cell.", "The remaining notes are on the crystal's structure and ground state.", "r²SCAN+U can choose the wrong magnetic order, or give one to a crystal that really has none.", "With a U, an order of the d orbitals can distort a crystal far more than it really does."], "caution": "The crystal's structure or ground state is in some doubt; see the notes after the results.", "values": {"band_gap_eV": 4.11, "gap_type": "between opposite spins", "valence_top_at": "zone-boundary point k = (0.5, −0.5, 0.5)", "conduction_bottom_at": "zone-boundary point k = (0.5, −0.5, 0.5)", "least_direct_gap_eV": 4.13, "least_direct_gap_at": "zone-boundary point k = (0, 0.5, −0.5)", "sizes_of_the_largest_moments_within_atomic_spheres_μB": {"Fe": 3.56}}, "structure": {"cell": {"a": 9.932, "b": 9.934, "c": 9.935, "alpha": 109.48, "beta": 109.35, "gamma": 109.57}, "sites": [["Mg", "1a", 0, 0, 0], ["Mg", "1a", 0.0002, 0.3753, 0.1252], ["Mg", "1a", 0.2491, 0.1229, 0.6211], ["Mg", "1a", 0.3752, 0.3754, 0.2494], ["Mg", "1a", 0.4994, 0.8735, 0.1225], ["Mg", "1a", 0.75, 0.5, 0.2496], ["Mg", "1a", 0.7505, 0.6253, 0.625], ["Mg", "1a", 0.8751, 0.1253, 0.5003], ["Mg", "1a", 0.875, 0.6257, 0.9999], ["Fe", "1a", 0.2492, 0.4979, 0.7485], ["Fe", "1a", 0.3751, 0.8765, 0.7483], ["Fe", "1a", 0.5018, 0.0009, 0.499], ["Al", "1a", 0.1243, 0.2496, 0.3739], ["Al", "1a", 0.1243, 0.7502, 0.3739], ["Al", "1a", 0.1254, 0.7508, 0.8749], ["Al", "1a", 0.1256, 0.2502, 0.8754], ["Al", "1a", 0.625, 0.2506, 0.3749], ["Al", "1a", 0.6253, 0.7502, 0.8755], ["Al", "1a", 0.6256, 0.2508, 0.8756], ["Al", "1a", 0.6259, 0.7502, 0.3752], ["Si", "1a", 0.0005, 0.8761, 0.6255], ["Si", "1a", 0.2479, 0.9998, 0.2487], ["Si", "1a", 0.2499, 0.6251, 0.1247], ["Si", "1a", 0.3753, 0.1262, 0.0019], ["Si", "1a", 0.3751, 0.623, 0.4987], ["Si", "1a", 0.5006, 0.3755, 0.6255], ["Si", "1a", 0.5023, 0.5015, 0.002], ["Si", "1a", 0.7499, 0.1257, 0.1252], ["Si", "1a", 0.7514, 0.0002, 0.7518], ["Si", "1a", 0.8754, 0.3757, 0.7501], ["Si", "1a", 0.875, 0.8756, 0.2501], ["Si", "1a", 0.999, 0.5013, 0.4986], ["O", "1a", 0.0041, 0.5467, 0.356], ["O", "1a", 0.0061, 0.8353, 0.7731], ["O", "1a", 0.0214, 0.0647, 0.3922], ["O", "1a", 0.021, 0.3317, 0.7547], ["O", "1a", 0.0405, 0.3541, 0.4934], ["O", "1a", 0.0431, 0.065, 0.6721], ["O", "1a", 0.1062, 0.852, 0.0605], ["O", "1a", 0.108, 0.6306, 0.1714], ["O", "1a", 0.1406, 0.6501, 0.6864], ["O", "1a", 0.1412, 0.8711, 0.5763], ["O", "1a", 0.2067, 0.1466, 0.2527], ["O", "1a", 0.2081, 0.4365, 0.0784], ["O", "1a", 0.2284, 0.1679, 0.9962], ["O", "1a", 0.2278, 0.435, 0.3563], ["O", "1a", 0.2415, 0.9544, 0.3911], ["O", "1a", 0.2443, 0.6667, 0.9775], ["O", "1a", 0.3105, 0.3304, 0.576], ["O", "1a", 0.3136, 0.3546, 0.8604], ["O", "1a", 0.3272, 0.7641, 0.4927], ["O", "1a", 0.3297, 0.9385, 0.9633], ["O", "1a", 0.4223, 0.1318, 0.8602], ["O", "1a", 0.4217, 0.6623, 0.6866], ["O", "1a", 0.4371, 0.0477, 0.2915], ["O", "1a", 0.4395, 0.7662, 0.2701], ["O", "1a", 0.5055, 0.2338, 0.6728], ["O", "1a", 0.5092, 0.6508, 0.9638], ["O", "1a", 0.5222, 0.2688, 0.19], ["O", "1a", 0.5224, 0.6292, 0.4574], ["O", "1a", 0.5426, 0.3712, 0.479], ["O", "1a", 0.5434, 0.5467, 0.1901], ["O", "1a", 0.6087, 0.9366, 0.9783], ["O", "1a", 0.6105, 0.0479, 0.7585], ["O", "1a", 0.6427, 0.5638, 0.7733], ["O", "1a", 0.6437, 0.4545, 0.996], ["O", "1a", 0.7071, 0.1296, 0.2713], ["O", "1a", 0.71, 0.9535, 0.5632], ["O", "1a", 0.7291, 0.8716, 0.2934], ["O", "1a", 0.7296, 0.2344, 0.5608], ["O", "1a", 0.7453, 0.2682, 0.0792], ["O", "1a", 0.7454, 0.852, 0.7916], ["O", "1a", 0.8105, 0.4544, 0.4572], ["O", "1a", 0.812, 0.7336, 0.4792], ["O", "1a", 0.8291, 0.3709, 0.8924], ["O", "1a", 0.8295, 0.8348, 0.0618], ["O", "1a", 0.9205, 0.7327, 0.254], ["O", "1a", 0.9216, 0.5641, 0.7908], ["O", "1a", 0.9385, 0.1676, 0.1715], ["O", "1a", 0.9398, 0.147, 0.8936]], "relaxed_in": "r²SCAN+U (U = 2.5 eV on Fe)", "starting_structure": "a calculated one from the Materials Project"}, "ground_state": {"method": "r²SCAN+U", "program": "dft", "energy_above_hull_meV_per_atom": 16, "band_gap_eV": 3.37, "magnetic_order": "ferrimagnetic", "kind_of_order_is_decided_in_this_method": false}, "notes_on_the_results": {"notes": ["The valence top is in the majority spin, and the conduction bottom in the other.", "The remaining notes are on the crystal's structure and ground state.", "The crystal's structure is within 0.1 Å of space group C2.", "The crystal's relaxation began in space group C2 with 80 atoms in the primitive cell, and didn't keep that symmetry.", "The magnetic order is undecided, since the lowest states are too close to rank with confidence."]}, "run_times": {"this_property": ["HSE06 single point with band energies (80 atoms, 8 k-points, bands at 4 k-points, spin-polarised): 4.9 min on 32 vCPUs (Intel Xeon)."]}}